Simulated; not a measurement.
{"formula": "YMgCuIn", "space_group": "F-43m", "property": "relaxed structure and formation energy", "method": {"name": "r²SCAN", "program": "dft", "known_error": "On alloys and other crystals with few anions or none in our tests, it missed measured formation enthalpies by 0.05 eV per atom and volumes by 1.5% on average. Its competing phases and elements may have used any of our builds. Put on one zero, their energies agreed within 0.13 meV per atom in nine of ten, but about one magnetic run in fifty ended in another state."}, "notes": ["A learned potential took the relaxation's first steps, and DFT finished it. No distortion of lower symmetry was looked for, except any that an order of spins or orbitals brings, so the crystal may be unstable against one.", "The hull is built from a list of measured and predicted phases of these elements, in the same method. Most of those were relaxed by a learned potential and then loosely by DFT, which in a few left the potential's cell as it was.", "In our tests the cohesive energies of 22 transition metals missed by 0.4 eV per atom on average, and a compound carries its elements' errors in proportion.", "The states at the Fermi level are averaged over about 0.1 eV.", "The formation energy is relative to hcp Y (ferromagnetic in r²SCAN, unlike the real metal; the moments lower that metal by about 40 meV per Y atom), hcp Mg, fcc Cu and tetragonal In.", "Our list of phases has no other structure of this formula, so none was compared."], "values": {"formation_energy_eV_per_atom": -0.306, "energy_above_hull_meV_per_atom": 113, "cohesive_energy_eV_per_atom": 3.34, "band_gap_eV": 0.0, "states_at_fermi_level_per_eV_per_atom": 0.32, "unenhanced_sommerfeld_coefficient_mJ_per_K2_per_mol_of_atoms": 0.76, "density_g_per_cm3": 5.75, "volume_Å3_per_atom": 21.06, "magnetic_order": "none", "dimensions_of_bonding": 3, "is_polar": false, "nearest_neighbours_Å": {"Mg–Cu": 3.01, "Y–Cu": 3.01, "Y–In": 3.01}, "neighbours": {"Y": "4 Cu at 3.01 Å, 4 In at 3.01 Å and 6 Mg at 3.48 Å", "Mg": "4 Cu at 3.01 Å, 4 In at 3.01 Å and 6 Y at 3.48 Å", "Cu": "4 Mg at 3.01 Å, 4 Y at 3.01 Å and 6 In at 3.48 Å", "In": "4 Y at 3.01 Å, 4 Mg at 3.01 Å and 6 Cu at 3.48 Å"}, "lowest_mixture_of_other_formulas": [{"formula": "YMgIn", "space_group": "P-62m", "share_of_atoms": 0.625, "formation_energy_eV_per_atom": -0.524, "structure_is_from": "the Materials Project"}, {"formula": "YCu4In", "space_group": "F-43m", "share_of_atoms": 0.25, "formation_energy_eV_per_atom": -0.304, "structure_is_from": "the Materials Project"}, {"formula": "MgCu2", "space_group": "Fd-3m", "share_of_atoms": 0.125, "formation_energy_eV_per_atom": -0.126, "structure_is_from": "the Materials Project"}], "energy_above_that_mixture_meV_per_atom": 113}, "structure": {"cell": {"a": 6.959}, "sites": [["Y", "4a", 0, 0, 0], ["Mg", "4b", 0.5, 0.5, 0.5], ["Cu", "4c", 0.25, 0.25, 0.25], ["In", "4d", 0.75, 0.75, 0.75]], "relaxed_in": "r²SCAN", "before_relaxation": {"source": "a calculated one from the Alexandria database", "space_group": "F-43m", "cell": {"a": 7.001}, "sites": [["Y", "4a", 0, 0, 0], ["Mg", "4b", 0.5, 0.5, 0.5], ["Cu", "4c", 0.25, 0.25, 0.25], ["In", "4d", 0.75, 0.75, 0.75]]}}, "notes_on_the_results": {"notes": ["No lower state came from starting with parallel spins."]}, "run_times": {"relaxation_and_ground_state": ["The learned potential PET-MAD, first guess at the structure, which DFT may not use (4 atoms): 15 s on 4 vCPUs (AMD EPYC).", "r²SCAN single point, 4 runs (4 atoms): from 5 s to 8 s (both of those: 7×7×7 k-mesh, spin-polarised, light settings) on 4 vCPUs (AMD EPYC), summing to 24 s.", "r²SCAN relaxation, 2 runs (4 atoms): 7 s (432 k-points, 3 steps) and 13 s (14×14×14 k-mesh, 4 steps) on 4 vCPUs (AMD EPYC).", "r²SCAN single point with band energies (4 atoms, 8×8×8 k-mesh, bands at 108 k-points): 11 s on 4 vCPUs (AMD EPYC).", "Together these used 4.7 vCPU-minutes."]}}